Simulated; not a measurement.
{"formula": "Fr2Tl3Br5", "space_group": "C2/m", "property": "effective masses", "method": {"name": "r²SCAN+rVV10 without spin–orbit coupling or phonons, as the bare bands' conductivity masses, averaged over each edge's carriers at 300 K", "program": "The DFT code and BoltzTraP2 26.3.1", "known_error": "Without spin–orbit coupling, masses in compounds of Tl, Pb, Bi, Po or At can be far off, and in our tests on two lead chalcogenides were about four times the measured ones or more."}, "notes": ["A carrier's mass is the harmonic mean over directions.", "The distance to the next band is the least at one k-point, among the states within 0.1 eV of the edge.", "Spin–orbit coupling on its heavy atoms can change the masses markedly.", "Coordinates of k are in the reciprocal axes of the conventional cell.", "The remaining notes are on the crystal's structure and ground state.", "Nearly all the compounds of Fr from which the hull is built are copies of like elements' compounds, so a missing competing phase is likelier than usual.", "Without spin–orbit coupling, the gap in r²SCAN+rVV10 of a halide of Tl or Pb is typically about 10% too narrow.", "With spin–orbit coupling a gap in r²SCAN+rVV10 is usually too narrow, so it needn't be nearer the real one than the gap without."], "values": {"electron_mass_mₑ": 1.0, "electron_masses_by_direction_mₑ": {"along b": 0.63, "at 2° from c": 0.93, "at 2° from the normal to the bc plane": 3.1}, "electron_density_of_states_mass_mₑ": 1.6, "effective_density_of_conduction_states_at_300_K_per_cm3": 5.1e+19, "conduction_bottom_at": "zone-boundary point k = (0.5, 0.5, 0)", "distance_to_the_next_conduction_band_eV": 0.34, "hole_mass_mₑ": 2.5, "hole_masses_by_direction_mₑ": {"at 10° from the normal to the bc plane": 1.3, "at 10° from c": 4.2, "along b": 5.1}, "hole_density_of_states_mass_mₑ": 4.9, "effective_density_of_valence_states_at_300_K_per_cm3": 2.7e+20, "valence_top_at": "near k = (0.03, 0.26, 0.48)", "distance_to_the_next_valence_band_eV": 0.11}, "structure": {"cell": {"a": 17.574, "b": 4.709, "c": 12.447, "beta": 126.47}, "sites": [["Fr", "4i", 0.1681, 0, 0.7667], ["Tl", "2a", 0, 0, 0], ["Tl", "4i", 0.3862, 0, 0.6286], ["Br", "2d", 0, 0.5, 0.5], ["Br", "4i", 0.203, 0, 0.3045], ["Br", "4i", 0.4085, 0, 0.0821]], "relaxed_in": "r²SCAN+rVV10", "starting_structure": "a guess, made by putting other elements into another crystal's structure, with its cell estimated from like compounds, by learned potentials and a fit to DFT's volumes"}, "ground_state": {"method": "r²SCAN+rVV10", "program": "dft", "energy_above_hull_meV_per_atom": 55, "magnetic_order": "none"}, "run_times": {"this_property": ["r²SCAN+rVV10 single point with band energies, 5 runs (10 atoms, 24 k-points): from 8 s (bands at 40 k-points) to 57 s (bands at 272 k-points) on 16 vCPUs, summing to 2.5 min.", "r²SCAN+rVV10 single point with band energies (10 atoms, 24 k-points, bands at 1 k-point): 40 s on 4 vCPUs (Intel Xeon).", "BoltzTraP2, band interpolation and Boltzmann transport (10 atoms, 4 bands, 529 irreducible k-points): 4 s on 4 vCPUs (AMD EPYC).", "Together these used 43 vCPU-minutes."]}}